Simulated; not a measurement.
{"formula": "RbAg2SbS4", "space_group": "P3_221", "property": "an insulator's band gap by Slater's half-occupation idea, a semilocal stand-in for GW", "method": {"name": "the DFT-1/2 method, starting from the crystal as relaxed in r²SCAN+rVV10", "program": "VASP 6.6.1; Quantum ESPRESSO 7.5 for the free atoms' tabulated potentials", "run_in": "PBEsol-1/2", "in_general": "Ferreira, Marques and Teles's method (2008) adds to PBEsol the change in an atom's potential on losing half an electron, cut off to give the widest gap. It is self-consistent, without spin–orbit coupling. Against Tran and Blaha's measured gaps (2017), ours average 0.3 eV too wide for 32 semiconductors (at worst 1.0), and too narrow for five wide-gap oxides (0.5), seven wide-gap halides (1.0), and copper(I) oxide and halides (0.9). Quantum ESPRESSO's atomic code gives that change in the potential, and VASP the levels. Our own scripts trim the change, add it to the PAW data, choose the shells and radii, and find the band edges.", "caveats": ["Its base functional and its rule for d shells were kept here partly because the alternatives overshot measured gaps further, and this crystal may have been among those compared."]}, "caution": "Some of these results are doubtful; see the notes after them.", "structure": {"cell": {"a": 6.617, "c": 16.616}, "sites": [["Rb", "3a", 0.4462, 0, "2/3"], ["Ag", "6c", 0.0952, 0.3912, 0.5719], ["Sb", "3b", 0.2795, 0, "1/6"], ["S", "6c", 0.0189, 0.4969, 0.948], ["S", "6c", 0.0948, 0.7605, 0.5071]], "relaxed_in": "r²SCAN+rVV10", "starting_structure": "a measured one from the Crystallography Open Database"}, "values": {"band_gap_in_PBEsol-1/2_in_eV": 1.47, "excess_of_the_least_direct_gap_over_the_band_gap_in_PBEsol-1/2_in_eV": 0.1}, "notes_on_the_results": {"notes": ["Band gap in PBEsol-1/2, by VASP, on the structure that r²SCAN+rVV10 gave: 1.47 eV, indirect, from A to Γ. At their nearest, the two edges' k-points lie 0.19 Å⁻¹ apart. The least direct gap is 1.58 eV, at a point near k = (0, 0, 0.2). Here k is in the reciprocal axes of the conventional cell.", "In plain PBEsol, the valence top's projection on the atoms' orbitals is 52% S p and 42% Ag d. Half an electron was taken from each of S 3p and Ag 4d.", "The radii were scanned on a coarser k-mesh, where plain PBEsol gives a gap of 0.60 eV. Each shell was scanned with the other kept shells corrected. With S 3p's potential cut off at 1.59, 1.86 and 2.18 Å, the gap is 1.40, 1.47 and 1.40 eV, against 0.97 without it, so 1.86 Å was taken. With Ag 4d's potential cut off at 1.14, 1.33 and 1.56 Å, the gap is 1.42, 1.47 and 1.43 eV, against 0.77 without it, so 1.34 Å was taken, at the peak of a curve through those.", "With the correction, the projection is 55% S p and 41% Ag d at the valence top, and 41% S p, 30% Sb s and 17% S s at the conduction bottom. Both edges have much S p in them. The correction lowers all of a shell's orbitals alike, so the method is unreliable for such a gap.", "Band gap in r²SCAN+rVV10 itself, by our DFT code in the ground state: 1.03 eV, indirect, from A to Γ."], "on_the_method": {"caveats": ["With the correction, the projection is 55% S p and 41% Ag d at the valence top, and 41% S p, 30% Sb s and 17% S s at the conduction bottom. Both edges have much S p in them. The correction lowers all of a shell's orbitals alike, so the method is unreliable for such a gap."]}}, "run_times": {"this_calculation": ["VASP, PBEsol-1/2 ground state and band-edge search, with the coarser runs that choose the correction (24 atoms, 36 k-points): 59 min on 16 vCPUs (AMD EPYC)."]}}